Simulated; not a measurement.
{"fragment": "Ni(PF3)2", "formula": "NiP2F6", "face": "Ni₂Al₃(10-11)", "about": "Part of a network of reactions for the thermal atomic layer deposition of Ni2Al3 on itself. The slab was cut from the crystal at rev-vdW-DF2's lattice (a = 4.023, c = 4.895 Å), and is 8.5 Å thick, with its lowest 56% of atoms held and Al outermost. In rev-vdW-DF2 it had the lowest surface energy of 27 endings of 9 low-index faces that aren't polar, each in its smallest cell, at chemical potentials midway between those of the film's equilibria with its two neighbouring solids. In rev-vdW-DF2's tests of this slab with Cl, CO and an adatom, a finer k-mesh than the energies' moved an energy of adsorption by up to 0.01 eV (0.9%), a wider cell (where the site was the same) by 0.01 eV (0.9%), and more held layers by 0.04 eV (2.9%), where the percentages are of those energies' mean size.", "method": "Plane-wave PAW DFT. rev-vdW-DF2 made the structures and vibrations, from starts that learned potentials proposed, and r²SCAN+rVV10, optB88-vdW and RPBE are single points on those structures. optB88-vdW is close kin to rev-vdW-DF2, so their agreement shows little, and RPBE has no dispersion, so it binds large fragments too weakly. A star marks what is adsorbed. Each fragment is alone in its cell on a clean face, where a film that grows is crowded and rough. Energies are electronic, with no zero-point energy unless they say so. The slab is Al60Ni30, with its lowest 50 atoms held, in a cell of 1.21 nm² by 25 Å, with a dipole correction. Its k-mesh is 2×2 shifted for structures and 3×3 for energies, which are extrapolated from a Gaussian smearing of 0.2 eV. Each energy had a search for lower electronic states. rev-vdW-DF2's also tested for a magnet, and the other methods have spin only where it found one. Free molecules and solids were relaxed in rev-vdW-DF2 too, in cells and meshes of their own, and each method has one cutoff for them and the slab. Atoms count as bonded within 1.22 times the sum of their covalent radii plus 0.1 Å, and hollows of different stacking aren't told apart. Wavenumbers are with the slab held still, so by the reduced mass the stretch of a bond to one of its atoms is too low, by up to about half where that atom is much the lighter.", "search": "The learned potential PET-MAD relaxed 112 starts, which were made by docking it at random sites. It then tried 96 changes to the lowest. Another learned potential relaxed 144 more starts. DFT relaxed 5 of the proposed structures.", "known_errors": ["Against 9 binding energies of H, O and small molecules on Ru, Rh and Ir, derived from measurements, the mean absolute error was 0.33 eV (29% of the mean size) in rev-vdW-DF2, 0.49 (43%) in r²SCAN+rVV10, 0.33 (29%) in optB88-vdW and 0.29 (25%) in RPBE. In rev-vdW-DF2, all of them were too strong. RPBE's error is mostly that of NH₃ and two alkanes, which it binds too weakly or not at all. In rev-vdW-DF2, 7 differences between them of over 0.2 eV (0.61 on average) were 25% off, and 100% had the right sign. So rev-vdW-DF2 missed our pass mark (0.2 eV and 25%, with differences under 50% off and 85% right in sign). Trends between faces are barely tested. No measured case had a halogen, a precursor or a large ligand, or was on Mo or a compound.", "In all 26 whole reactions that were checked against tabulated enthalpies (of metal halides, carbonyls and RuO₄), all four methods put the way from the gaseous precursor to the film too far uphill, by a mean 1.6 to 1.9 eV a molecule (47% to 57% of the mean size). Their spread doesn't show this error, and how it's shared among the steps is unknown.", "A random 75 early fragments were searched again, about three times as hard and from another seed. In rev-vdW-DF2 that found a state over 0.1 eV lower (3% of a mean formation energy) in 6 of them, by at most 0.8 eV. The larger ones among them had had about 50 to 65 starts on PET-MAD, where later ones have 112."], "first_starts_that_became_something_else_on_PET-MAD": {"Ni(PF2)(PF3)* + F*": 28, "Ni(PF2)2* + 2 F*": 14, "Ni(PF)(PF3)* + 2 F*": 13, "Ni(PF2)(PF)* + 3 F*": 8, "others": 11}, "formation_energy_eV": {"reaction": "Ni(solid) + 6 HF(g) + 2 PH3(g) → Ni(PF3)2* + 6 H2(g)", "rev-vdW-DF2": -5.94, "r²SCAN+rVV10": -6.52, "optB88-vdW": -6.27, "RPBE": -4.35, "range": "2.17 eV, 38% of their mean size (0.58 eV without RPBE)", "signs": "agree"}, "in_rev-vdW-DF2": {"bonded": "Ni to 4 Al", "bonds_to_the_slab_Å": {"Ni1–Al(s)": [2.41, 2.43, 2.47, 2.47]}, "own_bonds_Å": {"Ni1–P3": 2.07, "F2–P3": 1.59, "P3–F4": 1.59, "P3–F5": 1.6, "Ni1–P7": 2.07, "F6–P7": 1.59, "P7–F8": 1.6, "P7–F9": 1.59}, "bader_charge_e": -2.1, "bader_charges_e": {"Ni1": -1.73, "F2": -0.8, "P3": 2.23, "F4": -0.79, "F5": -0.83, "F6": -0.8, "P7": 2.24, "F8": -0.83, "F9": -0.79}, "work_function_eV": {"clean": 3.87, "with_it": 4.63}, "largest_move_of_a_slab_atom_Å": 0.2, "wavenumbers_cm-1": "24 27 34 41 47 77 112 117 139 177 180 218 245 312 315 335 342 345 362 490 494 744 762 772 787 799 828", "structure_Å": "Ni1 0.00 0.00 1.59; F2 -2.14 0.82 3.80; P3 -1.53 -0.37 2.94; F4 -1.20 -1.32 4.17; F5 -2.94 -1.05 2.58; F6 1.98 -0.83 3.91; P7 1.49 0.36 2.98; F8 2.95 0.93 2.66; F9 1.17 1.38 4.16; Al(s) -1.65 1.03 0.06; Al(s) 1.66 -1.02 0.07; Al(s) 0.94 1.66 0.08; Al(s) -0.91 -1.63 0.07"}, "run_times": ["a search for a fragment's poses with the learned potential PET-MAD (99 atoms): 1,321 s on 16 vCPUs (Intel Xeon).", "relaxations with a learned potential, and not DFT (99 atoms): 26 s on one shared H100.", "rev-vdW-DF2 relaxation of a slab, 6 runs (90 to 99 atoms): 31 to 604 s each on 16 vCPUs (AMD EPYC, Intel Xeon).", "rev-vdW-DF2 single point on a slab, with a search for lower electronic states, 3 runs (90 to 99 atoms): 43 to 668 s each on 16 vCPUs (Intel Xeon).", "r²SCAN+rVV10 single point on a slab, with a search for lower electronic states, 2 runs (90 to 99 atoms): 135 to 223 s each on 16 vCPUs (AMD EPYC).", "optB88-vdW single point on a slab, with a search for lower electronic states, 2 runs (90 to 99 atoms): 32 to 102 s each on 16 vCPUs (AMD EPYC, Intel Xeon).", "RPBE single point on a slab, with a search for lower electronic states, 2 runs (90 to 99 atoms): 42 s each on 16 vCPUs (AMD EPYC).", "rev-vdW-DF2 force constants of an adsorbate by finite differences in the DFT code, 2 runs (99 atoms): 549 to 610 s each on 16 vCPUs (Intel Xeon)."]}